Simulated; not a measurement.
{"formula": "Al2GeO4F2", "space_group": "Pnma", "property": "large polarons", "method": {"name": "r²SCAN, by Fröhlich's model and Feynman's solution of it, from the band masses, the Born charges and the vibrations at Γ", "program": "dft", "known_error": "In our tests on six simple semiconductors and halides, the electrons' coupling lay within 20% of the value that follows from measurements in five (listed by Devreese, arXiv:cond-mat/0004497) and was half of it in CuCl (whose measured phonon we took from memory), and holes, edges of d or f bands and compounds of Pb, Bi or Po weren't tested."}, "notes": ["Masses are in electron masses, at the polar phonons' energy from each band edge, and α is the Fröhlich coupling. The model leaves out short-range forces, which can trap a carrier whatever its α.", "The remaining notes are on the crystal's structure and ground state.", "The gap in r²SCAN is typically 20 to 30% too narrow, by our tests."], "values": {"electron_frohlich_coupling": 1.84, "electron_polaron_binding_meV": 170, "electron_polaron_mass_m_e": 0.67, "hole_frohlich_coupling": 4.51, "hole_polaron_binding_meV": 434, "hole_polaron_mass_m_e": 10, "mean_longitudinal_polar_phonon_meV": 90}, "structure": {"cell": {"a": 8.988, "b": 8.529, "c": 4.758}, "sites": [["Al", "8d", 0.131, 0.082, 0.093], ["Ge", "4c", 0.4399, 0.25, 0.9003], ["O", "4c", 0.0345, 0.25, 0.2786], ["O", "4c", 0.2462, 0.25, 0.9563], ["O", "8d", 0.0088, 0.5838, 0.2063], ["F", "8d", 0.249, 0.5534, 0.8959]], "relaxed_in": "r²SCAN", "starting_structure": "a measured one from the Crystallography Open Database"}, "ground_state": {"method": "r²SCAN", "program": "dft", "energy_above_hull_meV_per_atom": 0, "magnetic_order": "none"}, "notes_on_the_results": {"notes": ["ε∞ is 2.75 and ε₀ is 6.85, and 1/ε∞ − 1/ε₀, as a mean over directions, is 0.218. The longitudinal polar modes that screen most lie between 54 and 113 meV.", "Electrons, at Γ: the conductivity mass is 0.47, and α uses ⟨√m⟩² = 0.46. Summed over the polar modes, α is 1.84, and with a mean phonon of 90 meV the length √(ħ/2mω) is 9.6 Å. The polaron is bound by 170 meV, and its mass is 0.67.", "Holes, at Γ: the conductivity mass is 2.9, and α uses ⟨√m⟩² = 2.8. Summed over the polar modes, α is 4.51, and with a mean phonon of 90 meV the length √(ħ/2mω) is 3.9 Å. The polaron is bound by 434 meV, and its mass is 10. With the band's anisotropy, the coupling adds to the polaron's mass, to first order, as α = 5.20 would in a round band. By direction and band, the masses run from about 1.2 to 5.2 or more, so one mass stands for them only roughly. So heavy a carrier, with so short a length, may really be a small polaron, which this model doesn't describe.", "Each band within 0.12 eV of an edge is calculated out to 0.4 Å⁻¹ from it, and interpolated smoothly between the calculated directions. The conductivity mass is from the carriers' mean squared speed in those bands, by Boltzmann's weights. Their kT is set to two fifths of the phonons' energy, so that a parabolic band's current would be carried at that energy.", "For the coupling and the range of masses, a band is taken as a parabola in each direction, which understates α and the polaron's mass where it flattens further out. Where it doesn't reach the phonons' energy, the parabola is fitted where it comes nearest to that, and is rough. In the coupling, a split-off band counts by its Boltzmann factor at 300 K, or is left out if it's over 0.04 eV away and flat in some direction. A polaron's mass is the conductivity mass times the factor that Feynman's whole solution gives for the ellipsoid that best fits its band."]}, "run_times": {"this_property": ["r²SCAN DFPT Γ-point phonons, permittivity and Born charges with their ground state (36 atoms, 24 k-points, further k-points of its own for the field's response): 81 s on 16 vCPUs (AMD EPYC).", "r²SCAN single point with band energies (36 atoms, 24 k-points, bands at 56 k-points): 17 s on 16 vCPUs (AMD EPYC).", "Together these used 26 vCPU-minutes."]}}